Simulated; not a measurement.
{"formula": "LuNi", "space_group": "Pnma", "property": "relaxed structure and ground state", "method": {"name": "B3LYP", "program": "dft", "in_general": "The crystal is relaxed with density functional theory in a plane-wave PAW code, using B3LYP, a hybrid functional that was fitted to molecules, with a fifth of exact exchange, with spin. DFT starts from a learned potential's guess (PET-MAD or PET-OMat) where that lies near the starting structure, and from the starting structure too where the guess goes far. A few collinear magnetic orders are tried wherever a moment survives, and the relaxation keeps the starting symmetry unless such an order lowers it. All this is at 0 K, for perfectly ordered crystals, without zero-point energy, spin–orbit coupling, a Hubbard U or long-range dispersion forces. Here r²SCAN relaxes each crystal first and searches its magnetic orders. B3LYP then relaxes it again on a coarser k-mesh, and its energy is corrected to the usual mesh by the change that r²SCAN shows between the two. In HSE06, where we tested it, that leaves an error of about 2 meV per atom in an insulator, and up to 20 in a metal. Where both functionals give a crystal no moments and a gap of over 0.15 eV, and r²SCAN shows that the coarser mesh displaces its structure, that is corrected in the same way.", "caveats": ["Elemental Ni's magnetic order and energy are in doubt, since its d orbitals have several states. In our tests in HSE06, a ferromagnet of lower symmetry lay 0.05 eV per atom below the cubic one that was compared."]}, "notes": ["B3LYP began from r²SCAN's result, and ran on a coarser k-mesh. Its energy is corrected to the usual mesh by the change that r²SCAN shows between the two, which in a metal leaves it uncertain by 5 to 20 meV per atom.", "Elemental Ni's magnetic order and energy are in doubt, since its d orbitals have several states. In our tests in HSE06, a ferromagnet of lower symmetry lay 0.05 eV per atom below the cubic one that was compared."], "values": {"volume_Å3_per_atom": 19.27, "density_g_per_cm3": 10.06, "formation_energy_eV_per_atom": -0.604, "band_gap_eV": 0.0, "magnetic_order": "none"}, "structure": {"cell": {"a": 6.999, "b": 4.115, "c": 5.354}, "sites": [["Lu", "4c", 0.1813, 0.25, 0.1335], ["Ni", "4c", 0.0375, 0.25, 0.6322]], "relaxed_in": "B3LYP", "starting_structure": "a calculated one from the Materials Project", "before_relaxation": {"space_group": "Pnma", "cell": {"a": 6.887, "b": 4.015, "c": 5.297}, "sites": [["Lu", "4c", 0.1798, 0.25, 0.1321], ["Ni", "4c", 0.0355, 0.25, 0.626]]}}, "notes_on_the_results": {"notes": ["Relaxed LuNi: space group Pnma, 8 atoms in the primitive cell, 19.27 Å³ per atom, 10.06 g/cm³", "Neighbours: Lu has 7 Ni (3 at 2.85, 2 at 2.86 and 2 at 2.87 Å) and 6 Lu (4 at 3.51 and 2 at 3.57 Å). Ni has 2 Ni at 2.55 Å (107° apart) and 7 Lu (3 at 2.85, 2 at 2.86 and 2 at 2.87 Å).", "Formation energy: −0.604 eV per atom, from hcp Lu (space group P6_3/mmc, ferromagnetic in the lowest state that our search found in B3LYP, unlike the real metal) and ferromagnetic fcc Ni (space group Fm-3m).", "Magnetism: no moments. No lower state with moments came from a search in r²SCAN, or from a start with high spins in B3LYP.", "r²SCAN had relaxed the crystal to 18.42 Å³ per atom.", "Band gap (B3LYP): none, so it is a metal."]}, "run_times": {"this_calculation": ["r²SCAN single point, 12 runs (8 atoms): from 6 s (72 k-points) to 41 s (224 k-points, spin-polarised, light settings) on 4 vCPUs (AMD EPYC), summing to 5.0 min.", "r²SCAN single point, 2 runs (16 atoms, 128 k-points, spin-polarised, light settings): 14 to 16 s each on 16 vCPUs (AMD EPYC).", "r²SCAN relaxation (8 atoms, 280 k-points, 6 steps): 14 s on 16 vCPUs (AMD EPYC).", "B3LYP single point, 3 runs (8 atoms, 72 k-points): from 2.0 min to 5.2 min (spin-polarised) on 16 vCPUs (AMD EPYC), summing to 12 min.", "B3LYP relaxation (8 atoms, 72 k-points, 7 steps): 5.2 min on 16 vCPUs (AMD EPYC).", "Together these used 5.0 vCPU-hours."]}}